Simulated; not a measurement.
{"formula": "Cs2Ce2TiS6", "space_group": "C2/m", "property": "relaxed structure and formation energy", "method": {"name": "r²SCAN+rVV10", "program": "dft", "known_error": "On compounds with a large volume per atom in our tests, it missed measured formation enthalpies by 0.06 eV per atom and volumes by 1.7% on average. Its competing phases and elements may have used any of our builds. Put on one zero, their energies agreed within 0.13 meV per atom in nine of ten, but about one magnetic run in fifty ended in another state."}, "notes": ["A learned potential took the relaxation's first steps, and DFT finished it. No distortion of lower symmetry was looked for, except any that an order of spins or orbitals brings, so the crystal may be unstable against one.", "The hull is built from a list of measured and predicted phases of these elements, in the same method. Most of those were relaxed by a learned potential and then loosely by DFT, which in a few left the potential's cell as it was.", "In our tests the cohesive energies of 22 transition metals missed by 0.4 eV per atom on average, and a compound carries its elements' errors in proportion.", "The states at the Fermi level are averaged over about 0.1 eV.", "A label such as S1 counts that element's sites, in the structure's order.", "The formation energy is relative to bcc Cs, fcc Ce, ω-Ti (lower in r²SCAN+rVV10 than its usual form) and orthorhombic S₈.", "Our list of phases has no other structure of this formula, so none was compared.", "r²SCAN leaves the 4f electron of trivalent Ce at the Fermi level, which can make an insulator a metal. A partly filled 4f shell has several states in r²SCAN, and a calculation can end in one that is up to 0.1 eV per atom above the lowest.", "r²SCAN+rVV10 can give a metal moments that are too large, or that the real one lacks, and can choose the wrong order.", "The moment on Ce is the spin alone, without the orbital moment, which opposes the spin and is usually larger."], "caution": "Some of these results are doubtful; see the notes after them.", "structure": {"cell": {"a": 6.962, "b": 11.886, "c": 8.453, "beta": 106.59}, "sites": [["Cs", "4g", 0, 0.1723, 0], ["Ce", "4h", 0, 0.3333, 0.5], ["Ti", "2c", 0, 0, 0.5], ["S", "4i", 0.2325, 0, 0.3248], ["S", "8j", 0.2115, 0.1488, 0.6773]], "relaxed_in": "r²SCAN+rVV10", "before_relaxation": {"source": "a calculated one from the Alexandria database", "space_group": "C2/m", "cell": {"a": 6.942, "b": 11.863, "c": 8.543, "beta": 105.93}, "sites": [["Cs", "4g", 0, 0.1696, 0], ["Ce", "4h", 0, 0.3334, 0.5], ["Ti", "2c", 0, 0, 0.5], ["S", "4i", 0.2428, 0, 0.3269], ["S", "8j", 0.2128, 0.1529, 0.6744]]}}, "values": {"formation_energy_eV_per_atom": -1.908, "energy_above_hull_meV_per_atom": 96, "cohesive_energy_eV_per_atom": 4.96, "band_gap_eV": 0.0, "states_at_fermi_level_per_eV_per_atom": 0.76, "unenhanced_sommerfeld_coefficient_mJ_per_K2_per_mol_of_atoms": 1.79, "density_g_per_cm3": 3.9, "volume_Å3_per_atom": 30.47, "magnetic_order": "ferromagnetic", "kind_of_order_is_decided_in_this_method": false, "net_moment_μB_per_formula_unit": 2.0, "dimensions_of_bonding": 3, "is_polar": false, "nearest_neighbours_Å": {"Ti–S": 2.49, "Ce–S": 2.82, "Cs–S": 3.44}, "neighbours": {"Cs": "6 S (2 at 3.44, 2 at 3.46 and 2 at 3.59 Å)", "Ce": "6 S (2 at 2.82, 2 at 2.83 and 2 at 2.84 Å) [CeS₆ octahedron, angles 76 to 98°]", "Ti": "6 S (2 at 2.49 and 4 at 2.51 Å) [TiS₆ octahedron]", "S1": "1 Ti at 2.49 Å, 2 Ce at 2.83 Å and 2 Cs at 3.44 Å", "S2": "1 Ti at 2.51 Å, 2 Ce at 2.82 and 2.84 Å and 2 Cs at 3.46 and 3.59 Å"}, "shortest_distances_of_other_pairs_Å": {"Cs–Cs": 3.94, "Ce–Ti": 3.96, "Ce–Ce": 3.96}, "lowest_mixture_of_other_formulas": [{"formula": "Cs2TiS3", "space_group": "Cmcm", "share_of_atoms": 0.545, "formation_energy_eV_per_atom": -1.66, "structure_is_from": "the Materials Project"}, {"formula": "Ce2S3", "space_group": "Pnma", "share_of_atoms": 0.455, "formation_energy_eV_per_atom": -2.417, "structure_is_from": "the Materials Project"}], "energy_above_that_mixture_meV_per_atom": 96}, "notes_on_the_results": {"notes": ["Through its 6 S, Ce shares edges with 3 Ce and 3 Ti. Through its 6 S, Ti shares edges with 6 Ce. That count leaves out Cs.", "The magnetic order is undecided, since the lowest states are too close to rank with confidence.", "The magnetic order is in doubt, since the runs that ranked the orders may have filled the orbitals differently."]}, "run_times": {"relaxation_and_ground_state": ["The learned potential PET-MAD, first guess at the structure, which DFT may not use (11 atoms): 11 s on 4 vCPUs (Intel Xeon).", "r²SCAN+rVV10 single point (11 atoms, 30 k-points, spin-polarised): 29 s on 4 vCPUs (Intel Xeon).", "r²SCAN+rVV10 single point, 3 runs (light settings): from 11 s (11 atoms, 180 k-points) to 72 s (22 atoms, 90 k-points, spin-polarised) on 16 vCPUs, summing to 1.8 min.", "r²SCAN+rVV10 relaxation, 8 runs (spin-polarised): from 3.8 min (11 atoms, 135 k-points, 6 steps) to 9.3 min (22 atoms, 72 k-points, 6 steps) on 16 vCPUs (Intel Xeon), summing to 55 min.", "r²SCAN+rVV10 relaxation, 7 runs (spin-polarised): from 8.4 min (11 atoms, 135 k-points, 6 steps) to 25 min (22 atoms, 72 k-points, 6 steps) on 32 vCPUs, summing to 2.2 h.", "r²SCAN+rVV10 single point, 21 runs (spin-polarised): from 52 s (11 atoms, 160 k-points, light settings) to 25 min (11 atoms, 294 k-points) on 16 vCPUs (Intel Xeon), summing to 1.9 h.", "r²SCAN+rVV10 relaxation, with its SCF unconverged, 4 runs (spin-polarised): from 5.3 min (22 atoms, 72 k-points) to 15 min (22 atoms, 144 k-points) on 16 vCPUs (Intel Xeon), summing to 42 min.", "r²SCAN+rVV10 single point with band energies, 3 runs (11 atoms, 294 k-points, spin-polarised): from 5.2 min to 21 min (both of those: bands at 217 k-points) on 16 vCPUs (Intel Xeon), summing to 33 min.", "Together these used 135 vCPU-hours."]}}